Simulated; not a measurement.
{"material": "amorphous Ca₀.₇Al₀.₃O₁.₁₅ on 4H-SiC", "family": "amorphous insulators on GaN and silicon carbide", "design": {"channel": "4H-SiC", "host": "Ca", "guest": "Al", "share": 0.3, "nitrogen": 0}, "what": "one periodic stack of amorphous Ca₀.₇Al₀.₃O₁.₁₅ and 4H-SiC(0001), with two interfaces", "formula": "Al16Ca37C120H24O73Si120", "method": "Quenched from the melt with the learned potential PET-MAD, and partly relaxed in r²SCAN with the channel's inner planes held. The barriers use this stack's line-up, HSE06 edges for the channel, and dielectric-dependent PBE0 edges for the vibrating glass. The channel is two mirrored halves, whose backs are capped with hydrogen and face each other across a gap.", "check_against_measurements": {"summary": "Barriers for holes were compared with 18 photoemission values from three groups, mostly of simple oxides on GaN. A change of insulator within one group's values was 0.63 eV off, against 1.03 eV for predicting no change, but among the metal oxides alone it was hardly better than predicting no change. Barriers for electrons failed the same check (1.6 eV off, no better than no change), and oxynitrides, the interface's own dipole and the other properties are unchecked.", "properties": {"barrier for holes": {"bar": "missed, with an error in a change of 0.63 eV, where 0.5 was allowed and predicting no change gives 1.03", "least_change_taken_as_resolved": "0.65 eV"}}, "failed": {"barrier for electrons": "an error in a change of 1.63 eV, against a bar of 0.50 and 1.60 for predicting no change"}}, "known_limit": "Against 12 measured cases on GaN and SiC, ten of this method's conduction edges were within about 0.8 eV, as often high as low. MgO's was about 3 eV too low, and that of an oxide of Al and Ti 1.5 eV too high. So a change in the barrier for electrons between insulators was no better than predicting none.", "caveats": ["By our own rule, a cell is partly crystallised if its cations' strongest Bragg peak is over half a perfect crystal's. Glassy ones have 0.15 to 0.4 of it, and some lie between.", "The hybrid's gaps of these glasses can miss those of real films by about 2 eV either way. Silica's is 9.9 eV against a measured 8.9 (Afanas'ev and Stesmans, 2000), and MgO's barriers on GaN are 2.3 eV for holes and 0.1 for electrons, against a measured 1.2 and 2.8 (Supardan and colleagues, 2019)."], "quench_ps": 14.1, "partly_crystallised": false, "strongest_bragg_peak_of_the_cations": 0.301, "barriers_ev": {"electrons": 0.052, "holes": 2.504}, "r2scan_gap_at_one_k_point_ev": 2.122, "largest_force_left_ev_angstrom": 0.192, "structure_from_learned_potential": {"lattice_angstrom": [[9.228, 5.328, 0.0], [-9.228, 5.328, 0.0], [0.0, 0.0, 50.23]], "sites_fractional": [["Si", 0.008, 0.5076, 0.5473], ["Si", 0.1696, 0.8363, 0.5463], ["Si", 0.0045, 0.0034, 0.5462], ["Si", 0.169, 0.3363, 0.5454], ["Si", 0.3377, 0.6663, 0.5469], ["Si", 0.3364, 0.1673, 0.5442], ["Si", 0.4998, 0.4996, 0.5434], ["Si", 0.6679, 0.8323, 0.5464], ["Si", 0.5032, 0.0026, 0.5477], ["Si", 0.6724, 0.3376, 0.5455], ["Si", 0.8351, 0.667, 0.5455], ["Si", 0.8369, 0.1732, 0.5467], ["C", 0.1727, 0.6709, 0.5336], ["C", 0.3369, 0.0011, 0.5334], ["C", 0.168, 0.168, 0.5328], ["C", 0.3343, 0.5006, 0.5325], ["C", 0.5034, 0.8353, 0.5344], ["C", 0.503, 0.3343, 0.5325], ["C", 0.6687, 0.6677, 0.5326], ["C", 0.8356, 0.0021, 0.5348], ["C", 0.6687, 0.1681, 0.5336], ["C", 0.8393, 0.504, 0.5333], ["C", 0.0012, 0.8357, 0.5337], ["C", 0.0033, 0.3379, 0.5336], ["Si", 0.1677, 0.6672, 0.496], ["Si", 0.3342, 0.9998, 0.4957], ["Si", 0.1664, 0.1666, 0.4953], ["Si", 0.3328, 0.5001, 0.4952], ["Si", 0.5004, 0.8338, 0.4962], ["Si", 0.5006, 0.3332, 0.4951], ["Si", 0.6672, 0.6671, 0.4952], ["Si", 0.8335, 0.0003, 0.4961], ["Si", 0.6667, 0.1665, 0.496], ["Si", 0.8348, 0.5008, 0.4957], ["Si", 0.0001, 0.8337, 0.4958], ["Si", 0.0004, 0.3345, 0.4959], ["C", 0.1667, 0.5, 0.483], ["C", 0.3333, 0.8333, 0.483], ["C", 0.1667, 1.0, 0.483], ["C", 0.3333, 0.3333, 0.483], ["C", 0.5, 0.6667, 0.483], ["C", 0.5, 0.1667, 0.483], ["C", 0.6667, 0.5, 0.483], ["C", 0.8333, 0.8333, 0.483], ["C", 0.6667, 1.0, 0.483], ["C", 0.8333, 0.3333, 0.483], ["C", 0.0, 0.6667, 0.483], ["C", 0.0, 0.1667, 0.483], ["Si", 0.1667, 0.5, 0.4453], ["Si", 0.3333, 0.8333, 0.4453], ["Si", 0.1667, 1.0, 0.4453], ["Si", 0.3333, 0.3333, 0.4453], ["Si", 0.5, 0.6667, 0.4453], ["Si", 0.5, 0.1667, 0.4453], ["Si", 0.6667, 0.5, 0.4453], ["Si", 0.8333, 0.8333, 0.4453], ["Si", 0.6667, 1.0, 0.4453], ["Si", 0.8333, 0.3333, 0.4453], ["Si", 0.0, 0.6667, 0.4453], ["Si", 0.0, 0.1667, 0.4453], ["C", 0.1667, 0.6667, 0.4328], ["C", 0.3333, 0.0, 0.4328], ["C", 0.1667, 0.1667, 0.4328], ["C", 0.3333, 0.5, 0.4328], ["C", 0.5, 0.8333, 0.4328], ["C", 0.5, 0.3333, 0.4328], ["C", 0.6667, 0.6667, 0.4328], ["C", 0.8333, 0.0, 0.4328], ["C", 0.6667, 0.1667, 0.4328], ["C", 0.8333, 0.5, 0.4328], ["C", 0.0, 0.8333, 0.4328], ["C", 0.0, 0.3333, 0.4328], ["Si", 0.1667, 0.6667, 0.3952], ["Si", 0.3333, 0.0, 0.3952], ["Si", 0.1667, 0.1667, 0.3952], ["Si", 0.3333, 0.5, 0.3952], ["Si", 0.5, 0.8333, 0.3952], ["Si", 0.5, 0.3333, 0.3952], ["Si", 0.6667, 0.6667, 0.3952], ["Si", 0.8333, 0.0, 0.3952], ["Si", 0.6667, 0.1667, 0.3952], ["Si", 0.8333, 0.5, 0.3952], ["Si", 0.0, 0.8333, 0.3952], ["Si", 0.0, 0.3333, 0.3952], ["C", 1.0, 0.5, 0.3828], ["C", 0.1667, 0.8333, 0.3828], ["C", 0.0, 0.0, 0.3828], ["C", 0.1667, 0.3333, 0.3828], ["C", 0.3333, 0.6667, 0.3828], ["C", 0.3333, 0.1667, 0.3828], ["C", 0.5, 0.5, 0.3828], ["C", 0.6667, 0.8333, 0.3828], ["C", 0.5, 1.0, 0.3828], ["C", 0.6667, 0.3333, 0.3828], ["C", 0.8333, 0.6667, 0.3828], ["C", 0.8333, 0.1667, 0.3828], ["Si", 1.0, 0.5, 0.3451], ["Si", 0.1667, 0.8333, 0.3451], ["Si", 0.0, 0.0, 0.3451], ["Si", 0.1667, 0.3333, 0.3451], ["Si", 0.3333, 0.6667, 0.3451], ["Si", 0.3333, 0.1667, 0.3451], ["Si", 0.5, 0.5, 0.3451], ["Si", 0.6667, 0.8333, 0.3451], ["Si", 0.5, 1.0, 0.3451], ["Si", 0.6667, 0.3333, 0.3451], ["Si", 0.8333, 0.6667, 0.3451], ["Si", 0.8333, 0.1667, 0.3451], ["C", 0.1667, 0.6667, 0.3325], ["C", 0.3333, 0.0, 0.3325], ["C", 0.1667, 0.1667, 0.3325], ["C", 0.3333, 0.5, 0.3325], ["C", 0.5, 0.8333, 0.3325], ["C", 0.5, 0.3333, 0.3325], ["C", 0.6667, 0.6667, 0.3325], ["C", 0.8333, 0.0, 0.3325], ["C", 0.6667, 0.1667, 0.3325], ["C", 0.8333, 0.5, 0.3325], ["C", 0.0, 0.8333, 0.3325], ["C", 0.0, 0.3333, 0.3325], ["H", 0.1667, 0.6667, 0.3112], ["H", 0.3333, 0.0, 0.3112], ["H", 0.1667, 0.1667, 0.3112], ["H", 0.3333, 0.5, 0.3112], ["H", 0.5, 0.8333, 0.3112], ["H", 0.5, 0.3333, 0.3112], ["H", 0.6667, 0.6667, 0.3112], ["H", 0.8333, 0.0, 0.3112], ["H", 0.6667, 0.1667, 0.3112], ["H", 0.8333, 0.5, 0.3112], ["H", 0.0, 0.8333, 0.3112], ["H", 0.0, 0.3333, 0.3112], ["Si", 0.0008, 0.5022, 0.999], ["Si", 0.1653, 0.8325, 0.0019], ["Si", 0.9999, 0.9982, 0.0003], ["Si", 0.1672, 0.3402, 0.999], ["Si", 0.3343, 0.672, 0.0009], ["Si", 0.3339, 0.1689, 0.0072], ["Si", 0.4985, 0.5067, 0.9983], ["Si", 0.669, 0.838, 0.9975], ["Si", 0.5005, 0.0015, 0.9988], ["Si", 0.665, 0.3344, 0.9975], ["Si", 0.8352, 0.6703, 0.998], ["Si", 0.8347, 0.1705, 0.9994], ["C", 0.1663, 0.6679, 0.0134], ["C", 0.3339, 0.0015, 0.0129], ["C", 0.1662, 0.1699, 0.0116], ["C", 0.3335, 0.5032, 0.0126], ["C", 0.5026, 0.8372, 0.0121], ["C", 0.5005, 0.3379, 0.0117], ["C", 0.6679, 0.6697, 0.011], ["C", 0.8352, 0.0025, 0.0119], ["C", 0.6657, 0.1692, 0.0117], ["C", 0.8319, 0.501, 0.0107], ["C", 0.9995, 0.8338, 0.0134], ["C", 0.0006, 0.3358, 0.0125], ["Si", 0.166, 0.666, 0.0504], ["Si", 0.3339, 0.9997, 0.051], ["Si", 0.1656, 0.1675, 0.0506], ["Si", 0.3334, 0.501, 0.0499], ["Si", 0.5013, 0.8342, 0.0497], ["Si", 0.5013, 0.3352, 0.0504], ["Si", 0.667, 0.6677, 0.0491], ["Si", 0.8329, 0.9997, 0.0496], ["Si", 0.667, 0.1673, 0.0494], ["Si", 0.8332, 0.5, 0.0491], ["Si", 0.9986, 0.8324, 0.0504], ["Si", 0.0001, 0.3342, 0.0498], ["C", 0.1667, 0.5, 0.0626], ["C", 0.3333, 0.8333, 0.0626], ["C", 0.1667, 1.0, 0.0626], ["C", 0.3333, 0.3333, 0.0626], ["C", 0.5, 0.6667, 0.0626], ["C", 0.5, 0.1667, 0.0626], ["C", 0.6667, 0.5, 0.0626], ["C", 0.8333, 0.8333, 0.0626], ["C", 0.6667, 1.0, 0.0626], ["C", 0.8333, 0.3333, 0.0626], ["C", 0.0, 0.6667, 0.0626], ["C", 0.0, 0.1667, 0.0626], ["Si", 0.1667, 0.5, 0.1003], ["Si", 0.3333, 0.8333, 0.1003], ["Si", 0.1667, 1.0, 0.1003], ["Si", 0.3333, 0.3333, 0.1003], ["Si", 0.5, 0.6667, 0.1003], ["Si", 0.5, 0.1667, 0.1003], ["Si", 0.6667, 0.5, 0.1003], ["Si", 0.8333, 0.8333, 0.1003], ["Si", 0.6667, 1.0, 0.1003], ["Si", 0.8333, 0.3333, 0.1003], ["Si", 0.0, 0.6667, 0.1003], ["Si", 0.0, 0.1667, 0.1003], ["C", 0.1667, 0.6667, 0.1128], ["C", 0.3333, 0.0, 0.1128], ["C", 0.1667, 0.1667, 0.1128], ["C", 0.3333, 0.5, 0.1128], ["C", 0.5, 0.8333, 0.1128], ["C", 0.5, 0.3333, 0.1128], ["C", 0.6667, 0.6667, 0.1128], ["C", 0.8333, 0.0, 0.1128], ["C", 0.6667, 0.1667, 0.1128], ["C", 0.8333, 0.5, 0.1128], ["C", 0.0, 0.8333, 0.1128], ["C", 0.0, 0.3333, 0.1128], ["Si", 0.1667, 0.6667, 0.1504], ["Si", 0.3333, 0.0, 0.1504], ["Si", 0.1667, 0.1667, 0.1504], ["Si", 0.3333, 0.5, 0.1504], ["Si", 0.5, 0.8333, 0.1504], ["Si", 0.5, 0.3333, 0.1504], ["Si", 0.6667, 0.6667, 0.1504], ["Si", 0.8333, 0.0, 0.1504], ["Si", 0.6667, 0.1667, 0.1504], ["Si", 0.8333, 0.5, 0.1504], ["Si", 0.0, 0.8333, 0.1504], ["Si", 0.0, 0.3333, 0.1504], ["C", 1.0, 0.5, 0.1628], ["C", 0.1667, 0.8333, 0.1628], ["C", 0.0, 0.0, 0.1628], ["C", 0.1667, 0.3333, 0.1628], ["C", 0.3333, 0.6667, 0.1628], ["C", 0.3333, 0.1667, 0.1628], ["C", 0.5, 0.5, 0.1628], ["C", 0.6667, 0.8333, 0.1628], ["C", 0.5, 1.0, 0.1628], ["C", 0.6667, 0.3333, 0.1628], ["C", 0.8333, 0.6667, 0.1628], ["C", 0.8333, 0.1667, 0.1628], ["Si", 1.0, 0.5, 0.2005], ["Si", 0.1667, 0.8333, 0.2005], ["Si", 0.0, 0.0, 0.2005], ["Si", 0.1667, 0.3333, 0.2005], ["Si", 0.3333, 0.6667, 0.2005], ["Si", 0.3333, 0.1667, 0.2005], ["Si", 0.5, 0.5, 0.2005], ["Si", 0.6667, 0.8333, 0.2005], ["Si", 0.5, 1.0, 0.2005], ["Si", 0.6667, 0.3333, 0.2005], ["Si", 0.8333, 0.6667, 0.2005], ["Si", 0.8333, 0.1667, 0.2005], ["C", 0.1667, 0.6667, 0.2131], ["C", 0.3333, 0.0, 0.2131], ["C", 0.1667, 0.1667, 0.2131], ["C", 0.3333, 0.5, 0.2131], ["C", 0.5, 0.8333, 0.2131], ["C", 0.5, 0.3333, 0.2131], ["C", 0.6667, 0.6667, 0.2131], ["C", 0.8333, 0.0, 0.2131], ["C", 0.6667, 0.1667, 0.2131], ["C", 0.8333, 0.5, 0.2131], ["C", 0.0, 0.8333, 0.2131], ["C", 0.0, 0.3333, 0.2131], ["H", 0.1667, 0.6667, 0.2344], ["H", 0.3333, 0.0, 0.2344], ["H", 0.1667, 0.1667, 0.2344], ["H", 0.3333, 0.5, 0.2344], ["H", 0.5, 0.8333, 0.2344], ["H", 0.5, 0.3333, 0.2344], ["H", 0.6667, 0.6667, 0.2344], ["H", 0.8333, 0.0, 0.2344], ["H", 0.6667, 0.1667, 0.2344], ["H", 0.8333, 0.5, 0.2344], ["H", 0.0, 0.8333, 0.2344], ["H", 0.0, 0.3333, 0.2344], ["O", 0.5865, 0.0715, 0.8585], ["Ca", 0.6604, 0.161, 0.9412], ["Ca", 0.824, 0.0118, 0.6052], ["O", 0.914, 0.3382, 0.65], ["Al", 0.6147, 0.9988, 0.8881], ["O", 0.1798, 0.0365, 0.8682], ["O", 0.6403, 0.9982, 0.6309], ["Ca", 0.7577, 0.9563, 0.7119], ["O", 0.1708, 0.9258, 0.6842], ["O", 0.0178, 0.5188, 0.5796], ["O", 0.5832, 0.5584, 0.8059], ["O", 0.5143, 0.2465, 0.6831], ["O", 0.4814, 0.9877, 0.7592], ["Al", 0.4194, 0.2974, 0.7065], ["Al", 0.4155, 0.5645, 0.8096], ["Ca", 0.457, 0.0208, 0.715], ["Ca", 0.3382, 0.4981, 0.6114], ["O", 0.7478, 0.9745, 0.7569], ["Ca", 0.3653, 0.7266, 0.7592], ["Ca", 0.2139, 0.7087, 0.6046], ["O", 0.9418, 0.9653, 0.8068], ["Ca", 0.9638, 0.4298, 0.778], ["O", 0.6787, 0.348, 0.5775], ["O", 0.3239, 0.6697, 0.9683], ["O", 0.5967, 0.5757, 0.6241], ["O", 0.6931, 0.1191, 0.7032], ["O", 0.5102, 0.5396, 0.9046], ["Ca", 0.4295, 0.1366, 0.877], ["O", 0.5691, 0.4251, 0.7248], ["O", 0.5604, 0.2014, 0.6277], ["Al", 0.6705, 0.0875, 0.7679], ["Al", 0.57, 0.6639, 0.8779], ["Al", 0.1377, 0.0129, 0.7117], ["O", 0.4484, 0.5691, 0.8495], ["Ca", 0.9306, 0.1698, 0.8207], ["O", 0.8331, 0.1712, 0.9673], ["O", 0.5023, 0.0013, 0.58], ["O", 0.6938, 0.0739, 0.8032], ["O", 0.3426, 0.6528, 0.579], ["Ca", 0.4707, 0.9361, 0.8226], ["Ca", 0.996, 0.8059, 0.6084], ["Al", 0.1841, 0.1793, 0.5918], ["O", 0.2762, 0.2181, 0.7801], ["O", 0.8663, 0.8717, 0.6334], ["O", 0.5781, 0.8185, 0.8913], ["Ca", 0.6319, 0.5141, 0.6742], ["Ca", 0.9412, 0.8856, 0.8499], ["Al", 0.9738, 0.5115, 0.6646], ["Ca", 0.9932, 0.041, 0.7645], ["O", 0.1141, 0.528, 0.6865], ["O", 0.4834, 0.9962, 0.9669], ["O", 0.6722, 0.8144, 0.5797], ["Ca", 0.1019, 0.7, 0.721], ["O", 0.0999, 0.893, 0.9217], ["O", 0.4927, 0.5095, 0.9663], ["Ca", 0.0877, 0.2914, 0.6768], ["Ca", 0.2519, 0.3773, 0.901], ["Ca", 0.5221, 0.3873, 0.9348], ["O", 0.1693, 0.3539, 0.9666], ["O", 0.1612, 0.8384, 0.5782], ["Ca", 0.3114, 0.8584, 0.9357], ["O", 0.8204, 0.6672, 0.5788], ["O", 0.0364, 0.2655, 0.7747], ["O", 0.9292, 0.3927, 0.8223], ["O", 0.8634, 0.034, 0.8579], ["Ca", 0.6923, 0.2609, 0.8296], ["O", 0.4895, 0.0187, 0.9091], ["Al", 0.507, 0.0258, 0.6146], ["Ca", 0.6125, 0.7836, 0.6444], ["Ca", 0.3694, 0.603, 0.6907], ["Al", 0.5863, 0.5177, 0.8403], ["O", 0.3335, 0.2069, 0.9118], ["O", 0.0374, 0.1188, 0.908], ["O", 0.0078, 0.0594, 0.6992], ["O", 0.3299, 0.3711, 0.6883], ["O", 0.1774, 0.3285, 0.5783], ["O", 0.2503, 0.2382, 0.6241], ["Ca", 0.1335, 0.4907, 0.8445], ["Ca", 0.5104, 0.3338, 0.603], ["O", 0.3117, 0.1388, 0.7244], ["Ca", 0.4974, 0.6836, 0.9371], ["O", 0.8599, 0.6927, 0.9657], ["O", 0.3409, 0.0292, 0.8128], ["O", 0.3507, 0.784, 0.7106], ["O", 0.1309, 0.638, 0.7599], ["Al", 0.2177, 0.3458, 0.7817], ["O", 0.8423, 0.1828, 0.579], ["O", 0.3624, 0.6492, 0.6462], ["O", 0.3344, 0.9281, 0.6301], ["O", 0.6728, 0.8462, 0.9652], ["O", 0.0225, 0.0206, 0.5803], ["O", 0.6722, 0.7423, 0.6851], ["O", 0.3678, 0.5106, 0.7711], ["O", 0.5058, 0.5073, 0.5763], ["Al", 0.9349, 0.1534, 0.8843], ["O", 0.037, 0.6541, 0.6404], ["O", 0.7822, 0.1177, 0.9049], ["O", 0.6453, 0.3297, 0.9654], ["O", 0.3292, 0.1715, 0.5769], ["O", 0.2406, 0.4029, 0.8159], ["O", 0.8485, 0.5331, 0.6853], ["O", 0.012, 0.9896, 0.9678], ["Al", 0.1722, 0.5099, 0.9531], ["Ca", 0.8669, 0.0292, 0.9409], ["Ca", 0.9215, 0.8257, 0.6723], ["Ca", 0.7324, 0.3438, 0.718], ["Al", 0.6597, 0.6514, 0.5921], ["Ca", 0.2563, 0.7765, 0.6644], ["O", 0.1642, 0.8362, 0.9696], ["Al", 0.0209, 0.8406, 0.9532], ["Ca", 0.6844, 0.1793, 0.6613], ["O", 0.0653, 0.3221, 0.8719], ["Ca", 0.7034, 0.8487, 0.7972], ["Ca", 0.5115, 0.4072, 0.7675], ["O", 0.7371, 0.2756, 0.7605], ["O", 0.069, 0.899, 0.7394], ["O", 0.7182, 0.6665, 0.8591], ["Al", 0.16, 0.0561, 0.9032], ["Ca", 0.2794, 0.1781, 0.8269], ["O", 0.0203, 0.5085, 0.9668], ["Ca", 0.847, 0.3545, 0.6047], ["Ca", 0.332, 0.1181, 0.6516], ["O", 0.2421, 0.5602, 0.9216], ["O", 0.4508, 0.7399, 0.804], ["Ca", 0.2807, 0.0079, 0.7705], ["O", 0.5328, 0.3356, 0.8447]]}, "structure_after_r2scan": {"lattice_angstrom": [[9.228, 5.328, 0.0], [-9.228, 5.328, 0.0], [0.0, 0.0, 50.23]], "sites_fractional": [["Si", 0.0026, 0.5022, 0.5458], ["Si", 0.1663, 0.8334, 0.5458], ["Si", 1.0, 0.0017, 0.5452], ["Si", 0.1664, 0.3346, 0.5451], ["Si", 0.3347, 0.6648, 0.5468], ["Si", 0.3326, 0.1652, 0.5446], ["Si", 0.4971, 0.4968, 0.5432], ["Si", 0.666, 0.8305, 0.5461], ["Si", 0.499, 0.9994, 0.5476], ["Si", 0.6697, 0.3343, 0.5456], ["Si", 0.8329, 0.6649, 0.545], ["Si", 0.8333, 0.1689, 0.5465], ["C", 0.1695, 0.6681, 0.5334], ["C", 0.3338, 0.9996, 0.5335], ["C", 0.1659, 0.1668, 0.5327], ["C", 0.332, 0.4992, 0.5326], ["C", 0.5009, 0.8333, 0.5344], ["C", 0.5003, 0.3313, 0.5328], ["C", 0.6662, 0.6654, 0.5326], ["C", 0.8322, 0.9995, 0.5341], ["C", 0.6656, 0.1653, 0.5337], ["C", 0.8353, 0.5011, 0.5329], ["C", 0.9987, 0.834, 0.5334], ["C", 0.0002, 0.3339, 0.5333], ["Si", 0.1675, 0.6669, 0.4958], ["Si", 0.3338, 0.9998, 0.4958], ["Si", 0.1662, 0.1665, 0.4952], ["Si", 0.3325, 0.4999, 0.4952], ["Si", 0.5001, 0.8335, 0.4962], ["Si", 0.5001, 0.3324, 0.4952], ["Si", 0.6667, 0.6667, 0.4952], ["Si", 0.8327, 0.9998, 0.4959], ["Si", 0.6662, 0.1661, 0.496], ["Si", 0.8338, 0.5002, 0.4955], ["Si", 0.9996, 0.8333, 0.4956], ["Si", 1.0, 0.3335, 0.4957], ["C", 0.1667, 0.5, 0.483], ["C", 0.3333, 0.8333, 0.483], ["C", 0.1667, 1.0, 0.483], ["C", 0.3333, 0.3333, 0.483], ["C", 0.5, 0.6667, 0.483], ["C", 0.5, 0.1667, 0.483], ["C", 0.6667, 0.5, 0.483], ["C", 0.8333, 0.8333, 0.483], ["C", 0.6667, 1.0, 0.483], ["C", 0.8333, 0.3333, 0.483], ["C", 0.0, 0.6667, 0.483], ["C", 0.0, 0.1667, 0.483], ["Si", 0.1667, 0.5, 0.4453], ["Si", 0.3333, 0.8333, 0.4453], ["Si", 0.1667, 1.0, 0.4453], ["Si", 0.3333, 0.3333, 0.4453], ["Si", 0.5, 0.6667, 0.4453], ["Si", 0.5, 0.1667, 0.4453], ["Si", 0.6667, 0.5, 0.4453], ["Si", 0.8333, 0.8333, 0.4453], ["Si", 0.6667, 1.0, 0.4453], ["Si", 0.8333, 0.3333, 0.4453], ["Si", 0.0, 0.6667, 0.4453], ["Si", 0.0, 0.1667, 0.4453], ["C", 0.1667, 0.6667, 0.4328], ["C", 0.3333, 0.0, 0.4328], ["C", 0.1667, 0.1667, 0.4328], ["C", 0.3333, 0.5, 0.4328], ["C", 0.5, 0.8333, 0.4328], ["C", 0.5, 0.3333, 0.4328], ["C", 0.6667, 0.6667, 0.4328], ["C", 0.8333, 0.0, 0.4328], ["C", 0.6667, 0.1667, 0.4328], ["C", 0.8333, 0.5, 0.4328], ["C", 0.0, 0.8333, 0.4328], ["C", 0.0, 0.3333, 0.4328], ["Si", 0.1667, 0.6667, 0.3952], ["Si", 0.3333, 0.0, 0.3952], ["Si", 0.1667, 0.1667, 0.3952], ["Si", 0.3333, 0.5, 0.3952], ["Si", 0.5, 0.8333, 0.3952], ["Si", 0.5, 0.3333, 0.3952], ["Si", 0.6667, 0.6667, 0.3952], ["Si", 0.8333, 0.0, 0.3952], ["Si", 0.6667, 0.1667, 0.3952], ["Si", 0.8333, 0.5, 0.3952], ["Si", 0.0, 0.8333, 0.3952], ["Si", 0.0, 0.3333, 0.3952], ["C", 1.0, 0.5, 0.3828], ["C", 0.1667, 0.8333, 0.3828], ["C", 0.0, 0.0, 0.3828], ["C", 0.1667, 0.3333, 0.3828], ["C", 0.3333, 0.6667, 0.3828], ["C", 0.3333, 0.1667, 0.3828], ["C", 0.5, 0.5, 0.3828], ["C", 0.6667, 0.8333, 0.3828], ["C", 0.5, 1.0, 0.3828], ["C", 0.6667, 0.3333, 0.3828], ["C", 0.8333, 0.6667, 0.3828], ["C", 0.8333, 0.1667, 0.3828], ["Si", 1.0, 0.5, 0.3451], ["Si", 0.1667, 0.8333, 0.3451], ["Si", 0.0, 0.0, 0.3451], ["Si", 0.1667, 0.3333, 0.3451], ["Si", 0.3333, 0.6667, 0.3451], ["Si", 0.3333, 0.1667, 0.3451], ["Si", 0.5, 0.5, 0.3451], ["Si", 0.6667, 0.8333, 0.3451], ["Si", 0.5, 1.0, 0.3451], ["Si", 0.6667, 0.3333, 0.3451], ["Si", 0.8333, 0.6667, 0.3451], ["Si", 0.8333, 0.1667, 0.3451], ["C", 0.1667, 0.6667, 0.3325], ["C", 0.3333, 0.0, 0.3325], ["C", 0.1667, 0.1667, 0.3325], ["C", 0.3333, 0.5, 0.3325], ["C", 0.5, 0.8333, 0.3325], ["C", 0.5, 0.3333, 0.3325], ["C", 0.6667, 0.6667, 0.3325], ["C", 0.8333, 0.0, 0.3325], ["C", 0.6667, 0.1667, 0.3325], ["C", 0.8333, 0.5, 0.3325], ["C", 0.0, 0.8333, 0.3325], ["C", 0.0, 0.3333, 0.3325], ["H", 0.1667, 0.6667, 0.3112], ["H", 0.3333, 0.0, 0.3112], ["H", 0.1667, 0.1667, 0.3112], ["H", 0.3333, 0.5, 0.3112], ["H", 0.5, 0.8333, 0.3112], ["H", 0.5, 0.3333, 0.3112], ["H", 0.6667, 0.6667, 0.3112], ["H", 0.8333, 0.0, 0.3112], ["H", 0.6667, 0.1667, 0.3112], ["H", 0.8333, 0.5, 0.3112], ["H", 0.0, 0.8333, 0.3112], ["H", 0.0, 0.3333, 0.3112], ["Si", 0.0008, 0.5004, 0.999], ["Si", 0.1647, 0.8306, 0.0021], ["Si", 0.0005, 0.9963, 0.0006], ["Si", 0.1667, 0.3373, 0.9992], ["Si", 0.3338, 0.6693, 0.0012], ["Si", 0.3334, 0.1668, 0.0072], ["Si", 0.498, 0.5039, 0.9989], ["Si", 0.6677, 0.8352, 0.9977], ["Si", 0.4985, 0.9981, 0.9992], ["Si", 0.6641, 0.3307, 0.9975], ["Si", 0.8336, 0.6673, 0.9984], ["Si", 0.8342, 0.1685, 0.9992], ["C", 0.1661, 0.6663, 0.0135], ["C", 0.333, 0.9995, 0.0132], ["C", 0.166, 0.1682, 0.0118], ["C", 0.3328, 0.5009, 0.0128], ["C", 0.5018, 0.8346, 0.0122], ["C", 0.5004, 0.3358, 0.0118], ["C", 0.6672, 0.6678, 0.0113], ["C", 0.8349, 0.0006, 0.0117], ["C", 0.6651, 0.1664, 0.0117], ["C", 0.8313, 0.4986, 0.0106], ["C", 0.9988, 0.8315, 0.0136], ["C", 0.9999, 0.3338, 0.0125], ["Si", 0.1659, 0.6658, 0.0504], ["Si", 0.3337, 0.9995, 0.0511], ["Si", 0.1657, 0.1672, 0.0507], ["Si", 0.3332, 0.5006, 0.05], ["Si", 0.5012, 0.8337, 0.0497], ["Si", 0.501, 0.3345, 0.0504], ["Si", 0.6668, 0.6674, 0.0492], ["Si", 0.8328, 0.9993, 0.0495], ["Si", 0.667, 0.1668, 0.0494], ["Si", 0.8331, 0.4993, 0.049], ["Si", 0.9985, 0.8319, 0.0504], ["Si", 0.9999, 0.3338, 0.0497], ["C", 0.1667, 0.5, 0.0626], ["C", 0.3333, 0.8333, 0.0626], ["C", 0.1667, 1.0, 0.0626], ["C", 0.3333, 0.3333, 0.0626], ["C", 0.5, 0.6667, 0.0626], ["C", 0.5, 0.1667, 0.0626], ["C", 0.6667, 0.5, 0.0626], ["C", 0.8333, 0.8333, 0.0626], ["C", 0.6667, 1.0, 0.0626], ["C", 0.8333, 0.3333, 0.0626], ["C", 0.0, 0.6667, 0.0626], ["C", 0.0, 0.1667, 0.0626], ["Si", 0.1667, 0.5, 0.1003], ["Si", 0.3333, 0.8333, 0.1003], ["Si", 0.1667, 1.0, 0.1003], ["Si", 0.3333, 0.3333, 0.1003], ["Si", 0.5, 0.6667, 0.1003], ["Si", 0.5, 0.1667, 0.1003], ["Si", 0.6667, 0.5, 0.1003], ["Si", 0.8333, 0.8333, 0.1003], ["Si", 0.6667, 1.0, 0.1003], ["Si", 0.8333, 0.3333, 0.1003], ["Si", 0.0, 0.6667, 0.1003], ["Si", 0.0, 0.1667, 0.1003], ["C", 0.1667, 0.6667, 0.1128], ["C", 0.3333, 0.0, 0.1128], ["C", 0.1667, 0.1667, 0.1128], ["C", 0.3333, 0.5, 0.1128], ["C", 0.5, 0.8333, 0.1128], ["C", 0.5, 0.3333, 0.1128], ["C", 0.6667, 0.6667, 0.1128], ["C", 0.8333, 0.0, 0.1128], ["C", 0.6667, 0.1667, 0.1128], ["C", 0.8333, 0.5, 0.1128], ["C", 0.0, 0.8333, 0.1128], ["C", 0.0, 0.3333, 0.1128], ["Si", 0.1667, 0.6667, 0.1504], ["Si", 0.3333, 0.0, 0.1504], ["Si", 0.1667, 0.1667, 0.1504], ["Si", 0.3333, 0.5, 0.1504], ["Si", 0.5, 0.8333, 0.1504], ["Si", 0.5, 0.3333, 0.1504], ["Si", 0.6667, 0.6667, 0.1504], ["Si", 0.8333, 0.0, 0.1504], ["Si", 0.6667, 0.1667, 0.1504], ["Si", 0.8333, 0.5, 0.1504], ["Si", 0.0, 0.8333, 0.1504], ["Si", 0.0, 0.3333, 0.1504], ["C", 1.0, 0.5, 0.1628], ["C", 0.1667, 0.8333, 0.1628], ["C", 0.0, 0.0, 0.1628], ["C", 0.1667, 0.3333, 0.1628], ["C", 0.3333, 0.6667, 0.1628], ["C", 0.3333, 0.1667, 0.1628], ["C", 0.5, 0.5, 0.1628], ["C", 0.6667, 0.8333, 0.1628], ["C", 0.5, 1.0, 0.1628], ["C", 0.6667, 0.3333, 0.1628], ["C", 0.8333, 0.6667, 0.1628], ["C", 0.8333, 0.1667, 0.1628], ["Si", 1.0, 0.5, 0.2005], ["Si", 0.1667, 0.8333, 0.2005], ["Si", 0.0, 0.0, 0.2005], ["Si", 0.1667, 0.3333, 0.2005], ["Si", 0.3333, 0.6667, 0.2005], ["Si", 0.3333, 0.1667, 0.2005], ["Si", 0.5, 0.5, 0.2005], ["Si", 0.6667, 0.8333, 0.2005], ["Si", 0.5, 1.0, 0.2005], ["Si", 0.6667, 0.3333, 0.2005], ["Si", 0.8333, 0.6667, 0.2005], ["Si", 0.8333, 0.1667, 0.2005], ["C", 0.1667, 0.6667, 0.2131], ["C", 0.3333, 0.0, 0.2131], ["C", 0.1667, 0.1667, 0.2131], ["C", 0.3333, 0.5, 0.2131], ["C", 0.5, 0.8333, 0.2131], ["C", 0.5, 0.3333, 0.2131], ["C", 0.6667, 0.6667, 0.2131], ["C", 0.8333, 0.0, 0.2131], ["C", 0.6667, 0.1667, 0.2131], ["C", 0.8333, 0.5, 0.2131], ["C", 0.0, 0.8333, 0.2131], ["C", 0.0, 0.3333, 0.2131], ["H", 0.1667, 0.6667, 0.2344], ["H", 0.3333, 0.0, 0.2344], ["H", 0.1667, 0.1667, 0.2344], ["H", 0.3333, 0.5, 0.2344], ["H", 0.5, 0.8333, 0.2344], ["H", 0.5, 0.3333, 0.2344], ["H", 0.6667, 0.6667, 0.2344], ["H", 0.8333, 0.0, 0.2344], ["H", 0.6667, 0.1667, 0.2344], ["H", 0.8333, 0.5, 0.2344], ["H", 0.0, 0.8333, 0.2344], ["H", 0.0, 0.3333, 0.2344], ["O", 0.5663, 0.0307, 0.8584], ["Ca", 0.6528, 0.1448, 0.9417], ["Ca", 0.8015, 0.0095, 0.6079], ["O", 0.8829, 0.2458, 0.6447], ["Al", 0.6018, 0.9677, 0.8884], ["O", 0.1682, 0.0036, 0.8685], ["O", 0.5929, 0.9461, 0.6307], ["Ca", 0.7365, 0.8848, 0.713], ["O", 0.1257, 0.8217, 0.6908], ["O", 0.0068, 0.5066, 0.5779], ["O", 0.5367, 0.4994, 0.8063], ["O", 0.4808, 0.1534, 0.6863], ["O", 0.4272, 0.8959, 0.7572], ["Al", 0.3853, 0.2143, 0.7065], ["Al", 0.3669, 0.4985, 0.8137], ["Ca", 0.4063, 0.9224, 0.713], ["Ca", 0.3387, 0.4965, 0.6093], ["O", 0.7003, 0.8891, 0.7575], ["Ca", 0.3033, 0.6401, 0.7592], ["Ca", 0.178, 0.6775, 0.6025], ["O", 0.879, 0.8844, 0.8095], ["Ca", 0.9045, 0.3407, 0.7757], ["O", 0.677, 0.343, 0.5777], ["O", 0.3238, 0.6644, 0.9685], ["O", 0.5984, 0.5729, 0.6226], ["O", 0.647, 0.0222, 0.7014], ["O", 0.4963, 0.5134, 0.906], ["Ca", 0.4226, 0.1102, 0.8791], ["O", 0.5321, 0.3547, 0.7243], ["O", 0.526, 0.1659, 0.6285], ["Al", 0.6109, 0.9901, 0.7681], ["Al", 0.5477, 0.6247, 0.8781], ["Al", 0.1011, 0.9301, 0.7155], ["O", 0.4193, 0.5156, 0.8509], ["Ca", 0.8632, 0.0916, 0.8195], ["O", 0.8326, 0.1685, 0.9671], ["O", 0.492, 0.9957, 0.5799], ["O", 0.63, 0.9748, 0.8033], ["O", 0.3357, 0.6519, 0.5792], ["Ca", 0.4261, 0.8614, 0.8283], ["Ca", 0.9963, 0.8343, 0.6046], ["Al", 0.1708, 0.1737, 0.5916], ["O", 0.2382, 0.1551, 0.7823], ["O", 0.8772, 0.8879, 0.6357], ["O", 0.5638, 0.787, 0.8881], ["Ca", 0.6224, 0.456, 0.6823], ["Ca", 0.9113, 0.8449, 0.8528], ["Al", 0.9463, 0.4116, 0.6628], ["Ca", 0.9476, 0.9626, 0.7684], ["O", 0.0811, 0.4182, 0.6838], ["O", 0.4778, 0.9888, 0.9673], ["O", 0.6722, 0.8123, 0.5795], ["Ca", 0.0576, 0.5929, 0.7156], ["O", 0.0805, 0.873, 0.9214], ["O", 0.4913, 0.5032, 0.9668], ["Ca", 0.0598, 0.1902, 0.6663], ["Ca", 0.2369, 0.3646, 0.9015], ["Ca", 0.5007, 0.3621, 0.937], ["O", 0.169, 0.3481, 0.9667], ["O", 0.1564, 0.8328, 0.5778], ["Ca", 0.3047, 0.8366, 0.9373], ["O", 0.8206, 0.6669, 0.5784], ["O", 0.9897, 0.1877, 0.7771], ["O", 0.8639, 0.3113, 0.8195], ["O", 0.8677, 0.0172, 0.8596], ["Ca", 0.6171, 0.1799, 0.8229], ["O", 0.48, 0.9885, 0.9098], ["Al", 0.4711, 0.9896, 0.6143], ["Ca", 0.5977, 0.7493, 0.6479], ["Ca", 0.3172, 0.507, 0.6888], ["Al", 0.5596, 0.47, 0.8408], ["O", 0.3237, 0.1822, 0.9117], ["O", 0.036, 0.1099, 0.9082], ["O", 0.9847, 0.9821, 0.6989], ["O", 0.3071, 0.2799, 0.6836], ["O", 0.1743, 0.3275, 0.5782], ["O", 0.2059, 0.2005, 0.6257], ["Ca", 0.0663, 0.4262, 0.841], ["Ca", 0.5111, 0.3249, 0.6031], ["O", 0.2792, 0.063, 0.7261], ["Ca", 0.4968, 0.6704, 0.9379], ["O", 0.8558, 0.6881, 0.9661], ["O", 0.3563, 0.0067, 0.8128], ["O", 0.3021, 0.6846, 0.7096], ["O", 0.0681, 0.5351, 0.7558], ["Al", 0.1721, 0.2764, 0.7837], ["O", 0.837, 0.1741, 0.5787], ["O", 0.3531, 0.6083, 0.648], ["O", 0.2951, 0.8884, 0.6302], ["O", 0.6703, 0.8417, 0.9652], ["O", 0.0124, 0.018, 0.5792], ["O", 0.6762, 0.6848, 0.6855], ["O", 0.3168, 0.4382, 0.771], ["O", 0.5023, 0.5009, 0.576], ["Al", 0.9253, 0.1387, 0.8856], ["O", 0.012, 0.5605, 0.6402], ["O", 0.7674, 0.0866, 0.9055], ["O", 0.6411, 0.319, 0.9654], ["O", 0.3214, 0.1711, 0.5776], ["O", 0.1966, 0.3357, 0.8179], ["O", 0.8129, 0.4136, 0.685], ["O", 0.0146, 0.987, 0.9681], ["Al", 0.1717, 0.5039, 0.9536], ["Ca", 0.8671, 0.0227, 0.9422], ["Ca", 0.9083, 0.7855, 0.6705], ["Ca", 0.6807, 0.2368, 0.7184], ["Al", 0.657, 0.647, 0.5909], ["Ca", 0.2267, 0.7136, 0.6623], ["O", 0.1624, 0.8336, 0.9698], ["Al", 0.0167, 0.8334, 0.9539], ["Ca", 0.6524, 0.1223, 0.6613], ["O", 0.0398, 0.3177, 0.8765], ["Ca", 0.6463, 0.763, 0.7978], ["Ca", 0.4633, 0.3487, 0.7669], ["O", 0.6784, 0.1778, 0.7611], ["O", 0.0362, 0.8437, 0.7459], ["O", 0.6915, 0.6233, 0.8585], ["Al", 0.1491, 0.036, 0.9032], ["Ca", 0.2615, 0.1321, 0.8289], ["O", 0.0216, 0.5062, 0.9669], ["Ca", 0.8475, 0.3485, 0.6043], ["Ca", 0.3171, 0.0949, 0.6512], ["O", 0.2433, 0.5548, 0.9222], ["O", 0.3802, 0.6626, 0.8062], ["Ca", 0.26, 0.9584, 0.7709], ["O", 0.5052, 0.2889, 0.8449]]}, "definitions": "The barrier for holes is the channel's valence edge less the insulator's, and that for electrons is the insulator's conduction edge less the channel's. By our own rule, the glass's valence edge passes over one filled level for every 20 anions, which in oxides usually puts it 0.2 to 0.7 eV under the highest, and with nitrogen can put it further. Its conduction edge passes over up to as many empty levels that are spread over fewer than ten atoms.", "run_times": ["r²SCAN and HSE06 on the channel's crystal (8 atoms): 8 s on 16 vCPUs (Intel Xeon).", "melt, quench and vibrations of the glass with PET-MAD, 6 runs (116 atoms): 1,738 to 2,181 s each on 4 vCPUs (AMD EPYC, Intel Xeon).", "r²SCAN relaxation of the glass in the DFT code, 6 runs (116 atoms): 203 to 557 s each on 16 vCPUs (Intel Xeon).", "levels of the glass in the DFT code, once with HSE06 and twice with dielectric-dependent PBE0, 6 runs (116 atoms): 279 to 440 s each on 16 vCPUs (AMD EPYC, Intel Xeon).", "melt and quench of the insulator on the channel with PET-MAD, 10 runs (294 atoms): 1,070 to 1,887 s each on 16 vCPUs (AMD EPYC, Intel Xeon).", "r²SCAN relaxation of the stack in the DFT code, 10 runs (390 atoms): 226 to 689 s each on 16 vCPUs (AMD EPYC, Intel Xeon)."]}